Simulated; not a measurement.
{"formula": "CaMn2O4", "space_group": "Cmcm", "property": "effective masses", "method": {"name": "r²SCAN+U without spin–orbit coupling or phonons, as the bare bands' conductivity masses, averaged over each edge's carriers at 300 K", "program": "The DFT code and BoltzTraP2 26.3.1", "known_error": "We have no test on magnets, whose masses depend strongly on the functional and the U."}, "notes": ["A carrier's mass is the harmonic mean over directions.", "The distance to the next band is the least at one k-point, among the states within 0.1 eV of the edge.", "The moments are held in their order, which a real crystal may have lost at 300 K. Another order, even of nearly the same energy, can halve or double a heavy mass.", "Values are capped at 50 mₑ. A heavier mass is only rough, and the interpolation's noise can make it far too light.", "These masses can depend strongly on the U, and with the same U two codes differed by a quarter in one of our tests. Real carriers in such a crystal may hop as small polarons, which are left out.", "The remaining notes are on the crystal's structure and ground state.", "In our tests on oxides, the gap in r²SCAN with a U missed measured ones by 0.5 eV on average, and was about as often too wide as too narrow.", "r²SCAN+U can choose the wrong magnetic order, or give one to a crystal that really has none."], "caution": "Some of these results are doubtful; see the notes after them.", "values": {"electron_mass_mₑ": 0.78, "electron_masses_by_direction_mₑ": {"along a": 0.4, "along c": 1.1, "along b": 2.1}, "electron_density_of_states_mass_mₑ": 0.88, "effective_density_of_conduction_states_at_300_K_per_cm3": 2.1e+19, "distance_to_the_next_conduction_band_of_its_spin_eV": 0.1, "hole_mass_mₑ": 1.0, "hole_masses_by_direction_mₑ": {"along a": 0.36, "along b": 16, "along c": "over 50"}, "hole_density_of_states_mass_mₑ": 5.0, "effective_density_of_valence_states_at_300_K_per_cm3": 2.8e+20, "distance_to_the_next_valence_band_of_its_spin_eV": 0.0}, "structure": {"cell": {"a": 3.11, "b": 9.983, "c": 9.628}, "sites": [["Ca", "4c", 0, 0.1007, 0.25], ["Mn", "8f", 0, 0.3618, 0.0677], ["O", "4a", 0, 0, 0], ["O", "4c", 0, 0.4319, 0.25], ["O", "8f", 0, 0.2768, 0.6067]], "relaxed_in": "r²SCAN+U (U = 1.7 eV on Mn)", "starting_structure": "a calculated one from the Materials Project"}, "ground_state": {"method": "r²SCAN+U", "program": "dft", "energy_above_hull_meV_per_atom": 47, "magnetic_order": "antiferromagnetic"}, "notes_on_the_results": {"notes": ["Holes: 0.36 mₑ along a, 15.7 along b and 360 along c, with a harmonic mean of 1.05. Their density-of-states mass, with all bands and valleys, is 4.99 mₑ. At the edge's own wavevector, the next band of its spin lies 0.01 eV lower. Among the states within 0.1 eV of the edge, that vertical distance falls to zero.", "The gap of these bands, 0.31 eV, is well under HSE06's, 1.63, but HSE06 can overstate the gaps of such compounds, so either may be the nearer.", "The real crystal may be a metal, without these band edges.", "The magnetic cell is twice as large as the crystal's primitive cell. That folds the bands, so the next band can be the same one, brought from another wavevector.", "The remaining notes are on the crystal's structure and ground state.", "The crystal lies 47 meV per atom above another structure of this formula, a measured one (COD 9012372) in space group Pbcm."]}, "run_times": {"this_property": ["r²SCAN+U single point with band energies, 7 runs (28 atoms, 144 k-points, spin-polarised): from 20 s (bands at 1 k-point) to 2.0 min (bands at 320 k-points) on 16 vCPUs, summing to 9.6 min.", "BoltzTraP2, band interpolation and Boltzmann transport (28 atoms, 8 bands, 639 irreducible k-points): 23 s on 4 vCPUs (AMD EPYC).", "Together these used 2.6 vCPU-hours."]}}